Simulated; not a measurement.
{"formula": "Ag2AlBS4", "space_group": "I-4", "property": "shifts of the vibrations at Γ with pressure", "method": {"name": "harmonic modes at Γ, from force constants by perturbation theory in r²SCAN, in cells with 2% less and more volume, with the shape and atoms relaxed", "program": "The DFT code, with our own scripts for the modes and their slopes", "known_error": "In our tests on 14 insulators without moments, half of 62 measured slopes, all under 10 cm⁻¹ per GPa, were met within 0.4, and nine in ten within 1.1."}, "notes": ["A Grüneisen parameter is −d ln ν/d ln V, and a slope is that times the frequency over the bulk modulus, both at zero pressure and 0 K.", "Under 50 cm⁻¹ neither a Grüneisen parameter nor a slope counts as a value, since a small error in the forces can change them much.", "In our tests, two codes' Grüneisen parameters differed by up to 0.15 for lines above 170 cm⁻¹, and mostly by up to 0.4 for those from 90 to 150, and none under 90 was compared. For a line near 90 cm⁻¹ that pressure softens fast, they were −5.9 and −4.4.", "Polar modes are taken at their transverse frequencies.", "The remaining notes are on the crystal's structure and ground state.", "r²SCAN puts Cu's and Ag's filled d levels too high, so such a compound's gap is typically 0.6 to 1.1 eV too narrow, and can close."], "structure": {"cell": {"a": 5.59, "c": 9.546}, "sites": [["Ag", "2a", 0, 0, 0], ["Ag", "2c", 0, 0.5, 0.25], ["Al", "2b", 0, 0, 0.5], ["B", "2d", 0, 0.5, 0.75], ["S", "8g", 0.1821, 0.2784, 0.6353]], "relaxed_in": "r²SCAN", "starting_structure": "a calculated one from the Alexandria database"}, "values": {"highest_mode_slope_cm-1_per_GPa": 9.5, "highest_mode_gruneisen_parameter": 1.31, "least_gruneisen_parameter_of_modes_from_50_cm-1": 0.72, "modes": [{"frequency_cm-1": 37, "symmetry": "E", "allowed_in": "Raman and infrared", "gruneisen_parameter": null, "slope_cm-1_per_GPa": null, "kinetic_energy_and_motion": "Ag 84%"}, {"frequency_cm-1": 59, "symmetry": "B", "allowed_in": "Raman and infrared", "gruneisen_parameter": 1.9, "slope_cm-1_per_GPa": 1.3, "kinetic_energy_and_motion": "Ag 96%"}, {"frequency_cm-1": 93, "symmetry": "B", "allowed_in": "Raman and infrared", "gruneisen_parameter": 1.7, "slope_cm-1_per_GPa": 1.9, "kinetic_energy_and_motion": "Ag 43%, S 35%, Al 18%"}, {"frequency_cm-1": 127, "symmetry": "E", "allowed_in": "Raman and infrared", "gruneisen_parameter": 2.4, "slope_cm-1_per_GPa": 3.6, "kinetic_energy_and_motion": "Ag 44%, S 39%"}, {"frequency_cm-1": 210, "symmetry": "E", "allowed_in": "Raman and infrared", "gruneisen_parameter": 1.42, "slope_cm-1_per_GPa": 3.6, "kinetic_energy_and_motion": "S 79%; turns BS₄ groups"}, {"frequency_cm-1": 258, "symmetry": "B", "allowed_in": "Raman and infrared", "gruneisen_parameter": 0.79, "slope_cm-1_per_GPa": 2.5, "kinetic_energy_and_motion": "S 71%, Al 25%"}, {"frequency_cm-1": 263, "symmetry": "A", "allowed_in": "Raman", "gruneisen_parameter": 1.09, "slope_cm-1_per_GPa": 3.5, "kinetic_energy_and_motion": "S 100%; bends BS₄ groups"}, {"frequency_cm-1": 292, "symmetry": "E", "allowed_in": "Raman and infrared", "gruneisen_parameter": 0.73, "slope_cm-1_per_GPa": 2.6, "kinetic_energy_and_motion": "S 70%, Al 20%; bends BS₄ groups"}, {"frequency_cm-1": 306, "symmetry": "A", "allowed_in": "Raman", "gruneisen_parameter": 1.33, "slope_cm-1_per_GPa": 4.9, "kinetic_energy_and_motion": "S 100%; turns BS₄ groups"}, {"frequency_cm-1": 317, "symmetry": "B", "allowed_in": "Raman and infrared", "gruneisen_parameter": 0.72, "slope_cm-1_per_GPa": 2.7, "kinetic_energy_and_motion": "S 93%; bends BS₄ groups"}, {"frequency_cm-1": 417, "symmetry": "A", "allowed_in": "Raman", "gruneisen_parameter": 1.09, "slope_cm-1_per_GPa": 5.5, "kinetic_energy_and_motion": "S 100%; stretches B–S symmetrically"}, {"frequency_cm-1": 437, "symmetry": "B", "allowed_in": "Raman and infrared", "gruneisen_parameter": 1.44, "slope_cm-1_per_GPa": 7.6, "kinetic_energy_and_motion": "S 52%, Al 47%; stretches Al–S"}, {"frequency_cm-1": 442, "symmetry": "E", "allowed_in": "Raman and infrared", "gruneisen_parameter": 1.52, "slope_cm-1_per_GPa": 8.1, "kinetic_energy_and_motion": "S 51%, Al 49%; stretches Al–S"}, {"frequency_cm-1": 584, "symmetry": "B", "allowed_in": "Raman and infrared", "gruneisen_parameter": 1.32, "slope_cm-1_per_GPa": 9.3, "kinetic_energy_and_motion": "B 87%; stretches B–S antisymmetrically"}, {"frequency_cm-1": 604, "symmetry": "E", "allowed_in": "Raman and infrared", "gruneisen_parameter": 1.31, "slope_cm-1_per_GPa": 9.5, "kinetic_energy_and_motion": "B 86%; stretches B–S antisymmetrically"}], "bulk_modulus_GPa": 83, "percent_change_of_axes_for_1_percent_of_volume": {"a": 0.29, "c": 0.42}}, "ground_state": {"method": "r²SCAN", "program": "dft", "energy_above_hull_meV_per_atom": 28, "magnetic_order": "none"}, "notes_on_the_results": {"notes": ["A separate calculation of its harmonic spectrum, by frozen waves, found no imaginary mode at its own wavevectors."]}, "run_times": {"this_property": ["r²SCAN relaxation in a fixed cell, 7 runs (8 atoms, 245 k-points): from 6 s (1 step) to 10 s (3 steps) on 16 vCPUs (AMD EPYC), summing to 56 s.", "r²SCAN DFPT Γ-point phonons with their ground state, 3 runs (8 atoms, 5×5×5 k-mesh): 14 to 17 s each on 16 vCPUs, summing to 47 s.", "Together these used 27 vCPU-minutes."]}}